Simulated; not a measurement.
{"formula": "LaScSi", "space_group": "I4/mmm", "property": "vacancy", "of": {"defect": "La vacancy", "ends_as": "Sc on La's site beside a vacancy of Sc", "charge": 0}, "method": {"name": "r²SCAN supercell, relaxed in a fixed cell", "program": "dft", "known_error": "In 25 pure metals the vacancy's energy was 0.3 eV from the measured one on average and up to 1.1 eV off; no alloy or metallic compound was checked, and of magnetic compounds only two oxides, whose O vacancies were 0.3 and 0.9 eV too high."}, "notes": ["Those differ slightly, which adds to the error of any difference between the runs, and can by itself fail a check.", "It is in a ferromagnetic supercell of 54 atoms that repeats every 12.3 Å.", "In the compound the chemical potential of La is at most its element's, and wherever it is lower, the vacancy costs less by as much.", "The remaining notes are on the crystal's structure and ground state.", "r²SCAN can give a metal moments that are too large, or that the real one lacks, and can choose the wrong order."], "values": {"formation_energy_with_its_atom_put_in_its_element_eV": 2.32, "the_same_with_no_atom_moved_eV": 3.38, "element_as": "double hcp La (space group P6_3/mmc)", "change_of_net_moment_muB": -3.2}, "structure": {"cell": {"a": 4.352, "c": 16.28}, "sites": [["La", "4e", 0, 0, 0.177], ["Sc", "4c", 0, 0.5, 0], ["Si", "4e", 0, 0, 0.3826]], "relaxed_in": "r²SCAN", "starting_structure": "a calculated one from the Materials Project"}, "ground_state": {"method": "r²SCAN", "program": "dft", "energy_above_hull_meV_per_atom": 0, "magnetic_order": "ferromagnetic"}, "notes_on_the_results": {"notes": ["Relaxing moves the nearest atoms: 5 Si by 0.03 to 0.14 Å inwards; 4 Sc by 0.05 to 3.45 Å inwards. One Sc atom moves into the empty site and leaves its own, so the defect is an antisite beside a vacancy of Sc. The distances that shorten by 0.4 Å or more, to under 3.6 Å, are 1 Sc–Sc from 4.35 to 3.48 Å, 2 Sc–Si from 5.23 to 3.08 Å and 1 Sc–Si from 6.60 to 3.47 Å.", "A learned potential (PET-OMat) gave DFT its first guess, and found no other low minimum by pushing the atoms around this vacancy. The potential also relaxed nearby atoms of other elements into the empty site. Only its lowest result was a further starting structure for DFT, with one Sc moved in from 3.6 Å away. That led to the lowest form. A form with the site still empty could persist behind a barrier, which wasn't calculated. Such a search can miss a still lower form. Also relaxed: the same site from its first guess, 0.83 eV higher (its largest move is Sc's 0.14 Å)."]}, "run_times": {"this_property": ["The learned potential PET-OMat, relaxations of a supercell with a vacancy (53 atoms, 1 defect position): 33 s on 16 vCPUs (AMD EPYC).", "r²SCAN relaxation in a fixed cell (53 atoms, 16 k-points, spin-polarised, 4 steps): 78 s on 16 vCPUs (AMD EPYC).", "r²SCAN single point, 3 runs (spin-polarised): from 11 s (6 atoms, 1,125 k-points) to 5.1 min (53 atoms, 5×5×5 k-mesh) on 16 vCPUs (AMD EPYC), summing to 6.1 min.", "r²SCAN single point (6 atoms, 144 k-points, spin-polarised): 13 s on 4 vCPUs (AMD EPYC).", "r²SCAN relaxation in a fixed cell, 2 runs (16 k-points, spin-polarised): 5.7 min (54 atoms, 5 steps) and 9.0 min (53 atoms, 4 steps) on 16 vCPUs (Intel Xeon).", "r²SCAN single point (53 atoms, 5×5×5 k-mesh, spin-polarised): 1.8 h on 16 vCPUs (Intel Xeon).", "r²SCAN single point, 2 runs (53 atoms, 16 k-points, spin-polarised): 2.3 to 6.8 min each on 16 vCPUs (Intel Xeon).", "Together these used 37 vCPU-hours.", "Its runs, timed or not, include those on the perfect crystal, but not any shared ones behind its element's energy.", "Besides those, the learned potential PET-OMat, relaxations with an atom of another element moved into the empty site: 6 min on 16 vCPUs (AMD EPYC), for 64 vacancies at once."]}}